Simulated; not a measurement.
{"material": "amorphous Al₅₇B₂₂Ge₁₆Ti₅ oxide", "family": "silicate glasses and oxynitrides", "design": {"base": "Al", "second": "Ti", "second_percent": 5, "third": "Ge", "third_percent": 16, "fourth": "B", "fourth_percent": 22, "nitrogen": 0}, "nominal_atomic_percent": {"Al": 21.88, "B": 8.45, "Ge": 6.14, "O": 61.61, "Ti": 1.92}, "method": "One cell of this glass, which learned potentials quenched from the melt and DFT then relaxed. One cell's values scatter about the glass's. Springs kept the hot anions from pairing. So fast a quench leaves more disorder than a real glass has, and the composition may really crystallise or unmix. VASP then calculated the cells in r²SCAN+rVV10 at one k-point, without spin. A cell counts as relaxed if no force is over 0.15 eV/Å. A learned potential proposes how the ions follow a strain or a field, and directions in which it slides are pinned. That can leave one cell's modulus a fifth too high. The moduli are Voigt's averages, an upper bound. Neighbours are counted within 1.32 times the cation's usual distance to its three nearest anions, and their means are over the cations. The mean bond length averages each kind of bond's median. The formation energy is from the elements' crystals and molecules, whose runs had their own cutoff and k-meshes, with no correction. The electrons' responses are plain r²SCAN's. The spectrum is of independent electrons on a finer mesh, with the empty bands raised by HSE06's shift. Tauc's line is fitted where α is 30,000 to 100,000 per cm, and no gap is given where it ends well below the cells' lowest transitions. The index is at 633 nm, from ε∞ in a finite field, with that spectrum's dispersion.", "check_against_measurements": {"summary": "Against measurements on dense films and bulk glasses of oxides and oxynitrides, this method's mean error, and its root-mean-square error in a change, were: density 1% low and 5% (45 cases); Young's modulus 18% low and 21% (29 cases); index 1% high and 3% (34 cases); dielectric constant κ 3% low and 37% (76 cases); Tauc gap 13% low and 23% (31 cases, and 1 with no value). Over amorphous materials of all sorts, they were 1% high and 2% for 50 bond lengths, and 1% high and 13% for 53 coordination numbers. No formation energy or thermal conductivity was compared.", "properties": {"density": {"bar": "met", "least_change_taken_as_resolved": "12%"}, "Young's modulus": {"bar": "missed, with an error in a change of 21% (23% among films), against a bar of 11% and 64% for predicting no change", "least_change_taken_as_resolved": "26%"}, "refractive index": {"bar": "missed, with an error in a change of 4.1% among films, against a bar of 3.5% and 19% for predicting no change", "least_change_taken_as_resolved": "7%"}, "dielectric constant κ": {"bar": "missed, with an error in a change of 37% (45% among films), against a bar of 15% and 90% for predicting no change", "least_change_taken_as_resolved": "57%"}, "Tauc gap": {"bar": "missed, with an error in a change of 23%, against a bar of 9% and 39% for predicting no change", "least_change_taken_as_resolved": "26%"}, "mean bond length": {"bar": "missed, with an error in a change of 2.7% among films, against a bar of 2% and 22% for predicting no change", "least_change_taken_as_resolved": "4%"}, "mean coordination number": {"bar": "missed, with an error in a change of 13% (15% among films), against a bar of 10% and 69% for predicting no change", "least_change_taken_as_resolved": "17%"}}}, "atoms_in_the_cell": {"Al": 22, "B": 8, "Ge": 6, "O": 61, "Ti": 2}, "density_g_per_cm3": 3.281, "youngs_modulus_gpa": 116.909, "mean_coordination": 4.289, "mean_bond_length_angstrom": 1.752, "formation_energy_ev_per_atom": -2.794, "bulk_modulus_gpa": 89.04, "shear_modulus_gpa": 45.626, "failures": [], "structure_from_the_learned_potential": {"cubic_cell_side_angstrom": 10.354, "positions_angstrom": {"Al": [[0.666, 4.773, 1.904], [1.398, 0.257, 6.615], [3.367, 8.185, 5.86], [1.62, 2.366, 3.893], [9.269, 8.569, 2.731], [7.091, 2.675, 2.192], [7.556, 2.472, 9.397], [8.679, 1.395, 6.406], [9.857, 6.498, 5.951], [7.733, 10.189, 8.442], [4.535, 2.616, 9.473], [9.737, 4.067, 7.803], [7.7, 8.12, 0.399], [3.827, 8.252, 2.712], [8.5, 7.12, 8.246], [2.562, 3.126, 6.473], [5.438, 4.171, 7.164], [9.172, 9.18, 5.612], [5.912, 10.154, 6.203], [3.995, 1.323, 1.659], [8.342, 4.796, 0.302], [1.17, 7.382, 3.933]], "B": [[8.634, 0.51, 0.839], [4.34, 4.169, 1.634], [1.51, 5.208, 4.637], [3.723, 6.165, 7.937], [1.818, 2.988, 8.771], [6.778, 6.344, 6.206], [1.41, 8.236, 1.151], [5.646, 10.343, 2.839]], "Ge": [[6.576, 7.693, 3.531], [9.386, 1.206, 3.565], [8.614, 3.689, 4.725], [5.154, 9.755, 9.627], [2.882, 6.204, 0.233], [2.07, 9.997, 9.591]], "O": [[7.178, 3.651, 3.647], [8.135, 6.463, 10.065], [6.436, 5.028, 6.031], [1.94, 3.977, 4.942], [2.776, 8.032, 4.08], [7.059, 3.458, 0.613], [3.564, 9.239, 9.167], [1.153, 3.549, 7.673], [2.005, 9.055, 6.403], [7.582, 0.784, 10.235], [7.7, 10.019, 6.423], [9.377, 7.962, 6.841], [9.354, 4.587, 1.661], [3.119, 2.644, 8.359], [10.098, 2.858, 4.015], [8.977, 3.208, 6.47], [8.128, 1.699, 4.764], [2.003, 1.654, 5.682], [6.508, 9.54, 3.452], [4.174, 5.404, 1.046], [1.277, 6.236, 5.517], [9.168, 5.313, 4.859], [5.968, 2.967, 8.486], [4.385, 5.013, 8.264], [4.062, 3.049, 0.818], [3.748, 6.7, 6.719], [1.336, 5.661, 3.325], [0.745, 0.955, 2.937], [2.431, 0.685, 0.739], [1.332, 2.964, 9.99], [2.772, 7.807, 1.288], [7.085, 7.217, 5.115], [1.289, 5.707, 0.568], [8.801, 3.771, 9.245], [4.392, 9.927, 2.362], [4.83, 1.016, 10.298], [1.365, 0.584, 8.369], [4.825, 3.976, 2.855], [5.941, 10.177, 8.109], [8.392, 1.44, 2.074], [9.627, 5.763, 7.619], [5.531, 1.31, 5.324], [1.497, 3.249, 2.214], [4.858, 8.987, 5.616], [2.952, 6.73, 8.958], [8.269, 8.697, 9.108], [5.107, 7.144, 2.896], [8.288, 1.453, 8.087], [1.013, 8.799, 10.351], [7.881, 7.473, 2.338], [5.761, 1.383, 2.527], [5.976, 8.635, 0.281], [4.264, 3.451, 5.97], [9.935, 0.984, 0.384], [9.899, 7.792, 4.445], [9.055, 9.858, 3.898], [3.39, 1.885, 3.389], [0.626, 8.108, 2.255], [8.685, 9.468, 1.243], [6.962, 6.826, 7.445], [10.075, 0.319, 6.129]], "Ti": [[4.872, 2.625, 4.326], [0.965, 1.809, 1.094]]}}, "structure_relaxed_by_dft": {"cubic_cell_side_angstrom": 10.345, "positions_angstrom": {"Al": [[0.675, 4.76, 1.898], [1.395, 0.257, 6.607], [3.366, 8.184, 5.84], [1.621, 2.361, 3.898], [9.254, 8.556, 2.73], [7.086, 2.671, 2.189], [7.546, 2.465, 9.384], [8.672, 1.401, 6.396], [9.869, 6.503, 5.965], [7.724, 10.176, 8.43], [4.538, 2.608, 9.479], [9.734, 4.065, 7.806], [7.687, 8.101, 0.403], [3.817, 8.252, 2.7], [8.508, 7.114, 8.252], [2.556, 3.123, 6.477], [5.44, 4.152, 7.162], [9.167, 9.174, 5.606], [5.911, 10.15, 6.188], [3.986, 1.32, 1.656], [8.329, 4.783, 0.307], [1.163, 7.376, 3.922]], "B": [[8.626, 0.502, 0.831], [4.331, 4.171, 1.637], [1.513, 5.202, 4.637], [3.74, 6.174, 7.92], [1.82, 2.994, 8.78], [6.781, 6.323, 6.203], [1.396, 8.224, 1.141], [5.646, 10.34, 2.838]], "Ge": [[6.56, 7.688, 3.531], [9.38, 1.207, 3.569], [8.608, 3.702, 4.725], [5.146, 9.738, 9.618], [2.874, 6.203, 0.219], [2.056, 9.99, 9.583]], "O": [[7.191, 3.664, 3.624], [8.13, 6.449, 10.066], [6.45, 4.996, 6.027], [1.944, 3.969, 4.943], [2.765, 8.034, 4.066], [7.043, 3.451, 0.607], [3.551, 9.231, 9.146], [1.152, 3.553, 7.674], [2.005, 9.049, 6.395], [7.568, 0.782, 10.222], [7.695, 10.01, 6.413], [9.372, 7.967, 6.845], [9.356, 4.551, 1.652], [3.122, 2.65, 8.367], [10.093, 2.861, 4.016], [8.977, 3.209, 6.471], [8.113, 1.709, 4.761], [2.005, 1.65, 5.681], [6.51, 9.534, 3.447], [4.165, 5.408, 1.045], [1.288, 6.238, 5.514], [9.176, 5.321, 4.873], [5.965, 2.952, 8.476], [4.407, 5.024, 8.26], [4.064, 3.045, 0.825], [3.77, 6.711, 6.699], [1.324, 5.654, 3.322], [0.755, 0.953, 2.944], [2.416, 0.678, 0.748], [1.326, 2.972, 9.999], [2.768, 7.805, 1.276], [7.07, 7.207, 5.113], [1.276, 5.72, 0.568], [8.795, 3.761, 9.245], [4.387, 9.924, 2.36], [4.816, 1.008, 10.29], [1.362, 0.603, 8.356], [4.808, 3.978, 2.868], [5.933, 10.163, 8.092], [8.393, 1.445, 2.067], [9.632, 5.763, 7.628], [5.534, 1.315, 5.315], [1.512, 3.247, 2.221], [4.853, 8.991, 5.586], [2.946, 6.73, 8.935], [8.258, 8.688, 9.106], [5.09, 7.135, 2.894], [8.283, 1.449, 8.077], [0.998, 8.781, 10.327], [7.867, 7.456, 2.337], [5.76, 1.39, 2.524], [5.963, 8.615, 0.289], [4.254, 3.445, 5.978], [9.933, 0.955, 0.375], [9.89, 7.79, 4.449], [9.041, 9.847, 3.893], [3.391, 1.881, 3.389], [0.613, 8.093, 2.25], [8.665, 9.453, 1.246], [6.975, 6.799, 7.444], [10.068, 0.33, 6.106]], "Ti": [[4.855, 2.634, 4.325], [0.95, 1.813, 1.095]]}}, "run_times": ["melt and quench on the learned potential PET-MAD-S 1.6 (with VASP's single points, to correct its pressure), 6 runs (99 atoms): 4,800 to 5,317 s each on 4 vCPUs (AMD EPYC, Intel Xeon).", "r²SCAN+rVV10 relaxation in VASP, 6 runs (99 atoms): 466 to 760 s each on 16 vCPUs (AMD EPYC, Intel Xeon).", "r²SCAN response to a field in VASP, 4 runs (99 atoms): 667 to 1,610 s each on 16 vCPUs (AMD EPYC, Intel Xeon).", "r²SCAN+rVV10 force constants in VASP, 4 runs (99 atoms): 957 to 1,251 s each on 16 vCPUs (AMD EPYC).", "r²SCAN+rVV10 elastic constants in VASP, 6 runs (99 atoms): 1,141 to 2,626 s each on 16 vCPUs (AMD EPYC).", "HSE06 levels in VASP, 4 runs (99 atoms): 121 to 271 s each on 16 vCPUs (AMD EPYC, Intel Xeon).", "r²SCAN optical spectrum in VASP, 4 runs (99 atoms): 378 to 623 s each on 16 vCPUs (AMD EPYC, Intel Xeon)."]}